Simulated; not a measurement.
{"formula": "AgCuZnSnTe4", "space_group": "I-4", "property": "point defect", "of": {"defect": "interstitial H"}, "method": {"name": "r²SCAN+rVV10 supercell at one k-point, searched from several starting structures in PBEsol, corrected for its size, and set against HSE06's band edges", "program": "VASP 6.6.1, with our DFT code for the band edges and the permittivity, and pydefect 0.10.1 for the correction", "known_error": "Hydrogen's levels were 0.07 eV from measured ones on average in eight semiconductors; formation energies were 0.5 eV off for Schottky and Frenkel pairs, nearly all in halides, and a like calculation of neutral oxygen vacancies was 0.8 eV off; those tests had no host whose gap r²SCAN closes."}, "notes": ["Charges from +1 to −1 were calculated, in a supercell of 48 atoms whose images lie 11.6 Å apart. There, at one mean-value k-point, away from Γ, VASP relaxed eleven defect structures with PBEsol, and then, with r²SCAN+rVV10, the best at each charge that the defect held. A relaxation stops, often at its first step in the second functional, once it is predicted to gain under 4 meV more in the first or 8 meV in the second, and that gain is counted. One that runs out of steps may have up to 50 meV left. The size correction (after Kumagai and Oba) uses a static permittivity of 10.8 to 11.4 by axis, from our DFT code's perturbation theory with r²SCAN. That functional gives this crystal next to no gap, so the permittivity is a rough one, from a coarse k-mesh that avoids the points of high symmetry, and with the response to a field in HSE06.", "H₂ is taken as no richer than at 1000 K and 1 bar, and all else is at 0 K.", "The remaining notes are on the crystal's structure and ground state.", "r²SCAN+rVV10 puts Cu's and Ag's filled d levels too high, so such a compound's gap is typically 0.6 to 1.1 eV too narrow, and can close."], "caution": "Some of these results are doubtful; see the notes after them.", "structure": {"cell": {"a": 6.198, "c": 12.423}, "sites": [["Ag", "2a", 0, 0, 0], ["Cu", "2b", 0, 0, 0.5], ["Zn", "2c", 0, 0.5, 0.25], ["Sn", "2d", 0, 0.5, 0.75], ["Te", "8g", 0.2263, 0.2468, 0.3807]], "relaxed_in": "r²SCAN+rVV10", "starting_structure": "a calculated one from the Open Quantum Materials Database"}, "values": {"host_band_gap_eV": 0.44, "stable_charges": [1, 0], "transition_levels": [{"charges": "+1/0", "above_valence_band_eV": 0.43, "below_conduction_band_eV": 0.01, "kind": "shallow donor"}], "formation_energy_with_fermi_level_at_valence_band_top_eV": {"+1": 1.42, "0": 1.84, "-1": 2.61}, "formation_energy_with_fermi_level_in_mid_gap_eV": 1.64, "growth_for_these_energies": {"favours_the_defect": "most", "chemical_potentials_from_elements_at_0_K_eV": {"H": -0.71}, "in_equilibrium_with": ["H₂ gas at 1000 K and 1 bar"]}}, "ground_state": {"method": "r²SCAN+rVV10", "program": "our DFT code", "energy_above_hull_meV_per_atom": 26, "magnetic_order": "none"}, "notes_on_the_results": {"notes": ["Aligned by the mean electrostatic potential, HSE06's valence-band top lies 0.34 eV below r²SCAN+rVV10's, and its conduction-band bottom 0.12 eV above r²SCAN+rVV10's, whose bands overlap by 0.03 eV with the supercell's settings. Since its bands meet or nearly do, r²SCAN+rVV10's edges needn't be the same states as HSE06's, so whatever rests on them is rough. Spin–orbit coupling is left out, and may narrow that gap by up to a few tenths of an eV. Unless it is said below, a deep level stays put while those edges move, so its depth changes by that edge's shift.", "The level (+1/0) is shallow: no deeper state of its electron was found by a search that began in PBEsol, and a hydrogen-like model with a calculated band mass of 0.088 free-electron masses binds it by under 0.01 eV. No negative state was found to be stable in the gap (though the crossing (+1/−1) lies only 0.16 eV inside the conduction band).", "At a charge of +1, it has 1 Te at 1.76 Å and 1 Ag at 1.91 Å.", "At a charge of −1 it or the atoms near it can rearrange, but the best such structure that was found misses being stable by 0.32 eV where it comes nearest: it has 1 Cu at 1.75 Å and 1 Te at 1.82 Å.", "Only its likeliest places were calculated, so a lower one may have been missed. With so narrow a gap in r²SCAN the bands are far from parabolic, so the band mass is rough, and so is a shallow level's depth. Only the nearest neighbours are listed, so longer bonds may be left out."]}, "run_times": {"this_property": ["Our DFT code, r²SCAN single point, 2 runs (8 atoms): 9 s (36 k-points) and 49 s (432 k-points) on 4 vCPUs (Intel Xeon).", "Our DFT code, r²SCAN single point with band energies, 3 runs (8 atoms): from 30 s (75 k-points, bands at 4 k-points) to 54 s (200 k-points, bands at 143 k-points) on 4 vCPUs, summing to 1.9 min.", "Our DFT code, r²SCAN single point with band energies (8 atoms, 200 k-points, bands at 476 k-points): 4 s on one H100 GPU.", "Our DFT code, HSE06 single point with band energies, 2 runs (8 atoms, 75 k-points): 65 s (bands at 3 k-points) and 1.9 min (bands at 2 k-points) on 16 vCPUs (AMD EPYC).", "Our DFT code, HSE06 single point (8 atoms, 75 k-points): 60 s on 16 vCPUs (Intel Xeon 6975P-C).", "Our DFT code, r²SCAN DFPT permittivity and Born charges with their ground state, stopped by an error (8 atoms, 32 k-points): 11 s on 16 vCPUs (AMD EPYC).", "Our DFT code, HSE06 DFPT permittivity and Born charges with their ground state (8 atoms, 32 k-points): 26 min on 16 vCPUs (Intel Xeon 6975P-C).", "Our DFT code, r²SCAN DFPT Γ-point phonons with their ground state (8 atoms, 32 k-points): 63 min on 4 vCPUs (Intel Xeon 6975P-C).", "pydefect, finite-size charge corrections, 11 runs: 2 to 4 s each on 4 vCPUs (AMD EPYC), summing to 33 s.", "Its runs, timed or not, include those on the perfect crystal, and any on an element, but not those behind its hull of competing phases."]}}